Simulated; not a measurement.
{"series": "Knocking Si, kicked without its ligands, off bare Si(100), with buckled dimers (p(2×2)), along the normal, after a modification (10 in the cell, or 8.5 per nm²)", "what_changes": "the modifier, and with it the site", "about": "These values are gathered from the members' own records, and the series may have further members that aren't given here. A pair of members is compared in the methods that have both. The methods disagree on it if two put it in opposite orders, each by more than any stated margin, and it's otherwise too close to tell if one is within that margin. Signs are counted likewise. A percentage is null where the mean size is within the margin. Agreement between methods doesn't show that they're right.", "quantities": [{"quantity": "the least kick that takes it off, in eV", "methods_and_checks": ["Molecular dynamics in r²SCAN in VASP, on few k-points, with each threshold found to within 3%. Where surfaces are compared, each has one site, chosen for its few bonds to the host, and beside a foreign atom if any is. It needn't be the easiest site. A group's atoms all get the same velocity, and the threshold for a recoil of just one of them could be quite different. A sample was searched again in other functionals. Three thresholds in r²SCAN were checked against electron-beam damage. A threshold's largest part is the energy to free an atom, which was checked by 24 elements' cohesive energies, without zero-point or spin–orbit terms. In r²SCAN those are a mean of 0.36 eV (6%) off, and the differences between elements 0.51 eV (25%), of which 94% have the right sign. The three thresholds meet the marks that were set beforehand, but those differences miss theirs, of 20%, so a comparison between elemental solids is rough."], "members": [{"member": "added Br: Si from atom 64, with 4 bonds to Br and Si", "note": "SiBr₃ leaves. Its own record lists doubts.", "r²SCAN": 4.8}, {"member": "added Cl: Si from atom 68, with 4 bonds to Cl and Si", "note": "SiCl₃ leaves. Its own record lists doubts.", "r²SCAN": 5.33}]}, {"quantity": "the frozen removal energy, in eV", "methods_and_checks": ["In VASP, on few k-points. The energy to take the kicked atoms far away with every atom frozen, theirs and the slab's, as single points on the r²SCAN structure. The slab and the free atoms are each neutral, and each the lowest that a few starting spins led to. The other methods start from r²SCAN's electronic states, and only rVV10 has long-range dispersion. Nothing relaxes, so it's more than a desorption energy. It can't be measured."], "members": [{"member": "added Br: Si from atom 64, with 4 bonds to Br and Si", "note": "Its own record lists doubts.", "r²SCAN": 10.84, "r²SCAN+rVV10": 10.97, "PBEsol": 10.9, "RPBE": 9.71, "HSE06": 11.11}, {"member": "added Cl: Si from atom 68, with 4 bonds to Cl and Si", "note": "Its own record lists doubts.", "r²SCAN": 12.57, "r²SCAN+rVV10": 12.7, "PBEsol": 12.65, "RPBE": 11.45, "HSE06": 12.86}], "agreement": {"margin": 0.1, "all methods": {"on_each_member's_sign": {"agree": 2, "disagree": 0}, "on_each_pair's_order": {"agree": 1, "disagree": 0}}, "r²SCAN+rVV10 against r²SCAN": {"on_each_member's_sign": {"agree": 2, "disagree": 0}, "on_each_pair's_order": {"agree": 1, "disagree": 0}, "mean_difference": 0.13, "mean_absolute_difference_as_percent_of_the_mean_size": 1.1, "mean_absolute_difference_in_changes_between_members_as_percent_of_their_mean_size": 0.0}, "PBEsol against r²SCAN": {"on_each_member's_sign": {"agree": 2, "disagree": 0}, "on_each_pair's_order": {"agree": 1, "disagree": 0}, "mean_difference": 0.07, "mean_absolute_difference_as_percent_of_the_mean_size": 0.6, "mean_absolute_difference_in_changes_between_members_as_percent_of_their_mean_size": 1.2}, "RPBE against r²SCAN": {"on_each_member's_sign": {"agree": 2, "disagree": 0}, "on_each_pair's_order": {"agree": 1, "disagree": 0}, "mean_difference": -1.12, "mean_absolute_difference_as_percent_of_the_mean_size": 9.6, "mean_absolute_difference_in_changes_between_members_as_percent_of_their_mean_size": 0.6}, "HSE06 against r²SCAN": {"on_each_member's_sign": {"agree": 2, "disagree": 0}, "on_each_pair's_order": {"agree": 1, "disagree": 0}, "mean_difference": 0.28, "mean_absolute_difference_as_percent_of_the_mean_size": 2.4, "mean_absolute_difference_in_changes_between_members_as_percent_of_their_mean_size": 1.2}}}]}